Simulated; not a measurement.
{"formula": "LuIr", "space_group": "Pm-3m", "property": "relaxed structure and ground state", "method": {"name": "r²SCAN+D4", "program": "dft", "in_general": "The crystal is relaxed with density functional theory in a plane-wave PAW code, using r²SCAN+D4, with spin. That is r²SCAN, a meta-GGA functional, with the D4 correction for dispersion forces. DFT starts from a learned potential's guess (PET-MAD or PET-OMat) where that lies near the starting structure, and from the starting structure too where the guess goes far. A few collinear magnetic orders are tried wherever a moment survives, and the relaxation keeps the starting symmetry unless such an order lowers it. All this is at 0 K, for perfectly ordered crystals, without zero-point energy, spin–orbit coupling or a Hubbard U. D4 adds an attraction between pairs of atoms, whose strength goes by their elements, their numbers of neighbours and their estimated charges, and a term for triples. For many elements the pairs' strength can change abruptly with the number of neighbours, which put steps of up to 40 meV per atom in the energies of their measured crystals as we scaled the cells. Such steps turned up with Be, Na, Mg, K, Ca, Cr, Mn, Fe, Co, Ni, Rb, Sr, Tc, Ru, Pd, In, Sn, Cs, Ba, Eu, Re, Os, Tl and Pb, though seldom with some of them. Smaller ones, of up to about 7 meV per atom, also turned up with some of the other elements, most often Mo and W."}, "values": {"volume_Å3_per_atom": 18.37, "density_g_per_cm3": 16.59, "formation_energy_eV_per_atom": -1.016, "band_gap_eV": 0.0, "magnetic_order": "none"}, "structure": {"cell": {"a": 3.325}, "sites": [["Lu", "1a", 0, 0, 0], ["Ir", "1b", 0.5, 0.5, 0.5]], "relaxed_in": "r²SCAN+D4", "starting_structure": "a measured one from the Crystallography Open Database", "before_relaxation": {"space_group": "Pm-3m", "cell": {"a": 3.332}, "sites": [["Lu", "1a", 0, 0, 0], ["Ir", "1b", 0.5, 0.5, 0.5]]}}, "measured": ["Measured at an unlisted temperature: a = 3.332 Å (Dwight et al., Acta Crystallographica 18, 835, 1965; COD 2310895). The relaxed volume is 0.6% smaller."], "notes_on_the_results": {"notes": ["Relaxed LuIr: space group Pm-3m, 2 atoms in the primitive cell, 18.37 Å³ per atom, 16.59 g/cm³", "Neighbours: Lu has 8 Ir at 2.88 Å and 6 Lu at 3.32 Å. Ir has 8 Lu at 2.88 Å and 6 Ir at 3.32 Å.", "Formation energy: −1.016 eV per atom, from hcp Lu (space group P6_3/mmc, ferromagnetic in r²SCAN+D4, unlike the real metal; the moments lower it by about 25 meV per atom) and fcc Ir (space group Fm-3m).", "Magnetism: no moments. Weak ones appear on a coarse mesh of k-points, but not on the finest.", "Band gap (r²SCAN+D4): none, so it is a metal. The density of states at the Fermi level, averaged over about 0.1 eV, is 0.31 per eV per atom."]}, "run_times": {"this_calculation": ["r²SCAN+D4 single point, 4 runs (2 atoms): from 3 s (1,458 k-points, light settings) to 5 s (256 k-points, spin-polarised) on 4 vCPUs (AMD EPYC), summing to 15 s.", "r²SCAN+D4 relaxation, 5 runs (2 atoms, 4 steps): from 24 s (5,488 k-points) to 1.7 min (5,488 k-points, spin-polarised) on 4 vCPUs, summing to 4.7 min.", "r²SCAN+D4 single point with band energies (2 atoms, 1,372 k-points, bands at 204 k-points): 4 s on 4 vCPUs (AMD EPYC).", "Together these used 20 vCPU-minutes."]}}